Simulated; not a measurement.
{"formula": "YMn3Al4O12", "space_group": "Im-3", "property": "pair of antisites", "of": {"defect": "Al and Mn on each other's sites", "charge": 0}, "method": {"name": "r²SCAN+U (U = 1.7 eV on Mn) supercell, relaxed in a fixed cell", "program": "dft", "known_error": "It wasn't checked against measurement; in our tests larger cells changed it by up to 0.52 eV, and may change it by more where the two atoms aren't neighbours or leave their sites."}, "notes": ["Two nearby atoms of unlike elements, from among Al, Mn and Y, were exchanged in an antiferromagnetic supercell of 80 atoms that repeats every 10.1 Å, and all atoms were relaxed in the fixed cell.", "Only the neutral defect was calculated, though in a crystal with a gap a charged one may cost less.", "The remaining notes are on the crystal's structure and ground state.", "In our tests on oxides, the gap in r²SCAN with a U missed measured ones by 0.5 eV on average, and was about as often too wide as too narrow.", "r²SCAN+U can choose the wrong magnetic order, or give one to a crystal that really has none."], "caution": "Some of these results are doubtful; see the notes after them.", "values": {"energy_to_exchange_two_nearby_atoms_eV": 1.72}, "structure": {"cell": {"a": 7.174}, "sites": [["Y", "2a", 0, 0, 0], ["Mn", "6b", 0, 0.5, 0.5], ["Al", "8c", 0.25, 0.25, 0.25], ["O", "24g", 0, 0.181, 0.3021]], "relaxed_in": "r²SCAN+U (U = 1.7 eV on Mn)", "starting_structure": "a calculated one from the Open Quantum Materials Database"}, "ground_state": {"method": "r²SCAN+U", "program": "dft", "energy_above_hull_meV_per_atom": 3, "magnetic_order": "antiferromagnetic"}, "notes_on_the_results": {"notes": ["The cheapest pair is Al–Mn (3.11 Å), whose exchange takes 1.72 eV.", "The mean distance to the atoms that were nearest to each site goes from 1.90 to 1.98 Å with Mn on Al's site (6 O, which end at 1.92 to 2.08 Å) and from 1.92 to 1.87 Å with Al on Mn's site (4 O). The distances that shorten by 0.4 Å or more, to under 3.6 Å, are 1 Al–O from 2.69 to 2.12 Å and 1 O–O from 3.83 to 3.35 Å.", "The exchanged atoms' moments: Mn +3.3 μB, against +3.4 on its own site. Each is counted in a sphere whose size follows the atom's shortest bond, so part of a change can come from that. The crystal's gap in r²SCAN+U is 2.98 eV, and the swap leaves 1.0 electrons in it, about 1.5 eV above the valence band. Its empty levels lie down to about 0.2 eV under the conduction band.", "With a U, electrons can settle in several states. Those beside the swap weren't fully searched, and no start moved an electron between atoms, so a lower state may have been missed.", "A learned potential (PET-OMat) gave DFT its first guess, and found no other low minimum by pushing the atoms around this pair, leaving aside any in which it goes back. Further pairs were relaxed only with that potential, which puts Mn–Y (3.59 Å) and Al–Y (3.11 Å) higher, though it can misrank them."]}, "run_times": {"this_property": ["The learned potential PET-OMat, relaxations of a supercell with an antisite pair (80 atoms, 3 defect positions): 56 s on 16 vCPUs (AMD EPYC).", "r²SCAN+U relaxation in a fixed cell, 2 runs (80 atoms, 2×2×2 k-mesh, spin-polarised): 45 s (4 steps) and 2.5 min (20 steps) on 16 vCPUs (AMD EPYC).", "r²SCAN+U single point, 3 runs (spin-polarised): from 8 s (40 atoms, 54 k-points) to 93 s (80 atoms, 3×3×3 k-mesh) on 16 vCPUs (AMD EPYC), summing to 2.2 min.", "r²SCAN+U single point (40 atoms, 16 k-points, spin-polarised): 13 s on 4 vCPUs (AMD EPYC).", "Together these used 1.7 vCPU-hours.", "Its runs, timed or not, include those on the perfect crystal."]}}